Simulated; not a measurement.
{"reaction": "Mo(NtBu)2(NH2)2 → Mo(NtBu)2(NH2) + NH2", "what": "Loss of NH2 from diamidobis(tert-butylimido)molybdenum as a radical, in the gas", "ligands": {"NtBu": "tert-butylimido", "NH2": "amido"}, "about": "Each species is calculated as one uncharged molecule in vacuum, in its lowest form found, whatever its form in a real solid, liquid or vapour. Molecules are chosen to fill series, and some have never been made.", "series": ["Loss of X from Mo(NtBu)2X2 as a radical, in the gas"], "method": {"program": "The DFT code, in Gaussian basis sets, with all electrons and scalar relativity (X2C).", "structures": "Shapes, conformers and spins were searched with the learned potential OrbMol-v2. The lowest few of each spin were then relaxed in PBE0-D3(BJ), which also gave the harmonic vibrations. That used x2c-TZVPPall on C and H, and the energies' basis on other atoms.", "energies": "Single points on those structures, each with a search for lower electronic states, in x2c-TZVPPall (quadruple zeta from K on) with added diffuse functions, and with no counterpoise correction. Open shells are unrestricted, and so is a singlet where that lowers it. Each species has the spin that is lowest in ωB97M-V, which is the main method. ωB97M(2) is a double hybrid. Its second-order term can fail badly for a partly filled d shell, above all in the first row.", "CCSD(T)": "On restricted Hartree–Fock orbitals, in x2c-TZVPPall, plus MP2's change on going to x2c-QZVPPall with added diffuse functions. Hf to Hg instead have cc-pwCVTZ-PP and cc-pwCVQZ-PP, with core potentials. The valence is correlated, with any shells just under it, and the rest is frozen. It isn't extrapolated to a complete basis.", "thermal_terms": "An ideal gas at 1 bar, of rigid rotors with PBE0-D3(BJ)'s unscaled harmonic vibrations. The entropy of modes under about 100 cm⁻¹ is damped by Grimme's formula. Only one conformer counts, so entropies and free energies of floppy molecules are rough. All the methods share these terms, and the spin–orbit shift.", "charges_and_bond_orders": "Intrinsic charges and spin populations come from the DFT code's own form of intrinsic atomic orbitals, and bond orders are Wiberg–Mayer indices in similar orbitals.", "spin_orbit_coupling": "Its shift is that of self-consistent two-component PBE0, in a triple-zeta basis with spin–orbit core potentials on heavy atoms. A light degenerate radical has its first-order lowering instead, and a free F, Cl or Br atom has its hydride's shift plus that lowering (an atom's from the DFT code's built-in PBE atom)."}, "check_against_measurements": "This reaction counts as unchecked, as the check had too few cases like it. On 30 measured transition metals' bond enthalpies (nearly all to F, Cl or methyl, and none of them to Zr or Hf), ωB97M-V is off by a mean of 18 kJ/mol (4.8%), and passes the marks that were set beforehand.", "check_of_the_search": "Of 139 random reactions that were searched again, with 2.5 times the effort and other random starts, 0 of 263 species and 2 of 32 saddles came out over 4 kJ/mol lower. The largest fall in a barrier was 41 kJ/mol (13%). The reaction enthalpies moved by a mean of 0.1 kJ/mol (0.04%). That leaves out 1 whose repeat hadn't ended.", "products_less_reactants": {"enthalpy_at_298_K_kJ_per_mol": {"ωB97M-V": 347.5, "PBE0-D3(BJ)": 348.4, "r²SCAN-D4": 347.3, "ωB97M(2)": 357.3, "CCSD(T)": 348.9}, "agreement": "The 5 values agree on its sign. They span 10 kJ/mol, or 3% of ωB97M-V's.", "its_parts_kJ_per_mol": {"ωB97M-V electronic energy": 360.5, "spin–orbit shift": -0.1, "PBE0-D3(BJ) zero-point energy": -16.7, "heating to 298 K": 3.8}, "PBE0-D3(BJ)_entropy_at_298_K_J_per_mol_K": 170, "ωB97M-V_Gibbs_energy_at_1_bar_kJ_per_mol": {"298 K": 297, "500 K": 263, "700 K": 229}, "D3(BJ)_dispersion's_part_of_PBE0's_value_kJ_per_mol": 10.6}, "the_broken_bond_in_PBE0-D3(BJ)": {"ligand": "NH2", "distances_Å": {"Mo–N": 1.961}, "bond_order": 0.91, "relaxed_force_constant_N_per_m": 329, "ligand's_intrinsic_charge_e": -0.33, "ligand's_Bader_charge_e": -0.49, "electronic_energy_to_part_the_unrelaxed_fragments_kJ_per_mol": 381, "their_relaxation_afterwards_kJ_per_mol": {"the rest": -16, "the ligand": -4}}, "ceilings_on_the_rate": {"method": "A rough ceiling, as no path was searched: the equilibrium constant, times the rate at which the two products would rejoin if every collision of hard spheres 5 Å across did so, and at most kT/h. A barrier to rejoining, a change of spin or the need to line up makes the real rate lower, perhaps by powers of ten. It's the forward rate alone, in the high-pressure limit, so a small molecule at a reactor's pressure can be far slower, and a surface far faster. The rates aren't checked against measurements, and an error of 10 kJ/mol changes one 8-fold at 300 °C. The methods share their entropies, whose error can be tenfold too, and isn't in the spread.", "200 °C": {"log10_of_the_rate_per_s": {"ωB97M-V": -19.5, "PBE0-D3(BJ)": -19.6, "r²SCAN-D4": -19.5, "ωB97M(2)": -20.6, "CCSD(T)": -19.6}, "spread_across_methods_in_powers_of_ten": 1.1, "in_ωB97M-V": {"set_by": "the products' parting", "ΔH_kJ_per_mol": 346, "log10_of_the_prefactor_of_exp(−ΔH/RT)_per_s": 18.7}}, "300 °C": {"log10_of_the_rate_per_s": {"ωB97M-V": -12.9, "PBE0-D3(BJ)": -12.9, "r²SCAN-D4": -12.8, "ωB97M(2)": -13.8, "CCSD(T)": -13.0}, "spread_across_methods_in_powers_of_ten": 0.9, "in_ωB97M-V": {"set_by": "the products' parting", "ΔH_kJ_per_mol": 345, "log10_of_the_prefactor_of_exp(−ΔH/RT)_per_s": 18.6}}, "400 °C": {"log10_of_the_rate_per_s": {"ωB97M-V": -8.2, "PBE0-D3(BJ)": -8.3, "r²SCAN-D4": -8.2, "ωB97M(2)": -9.0, "CCSD(T)": -8.3}, "spread_across_methods_in_powers_of_ten": 0.8, "in_ωB97M-V": {"set_by": "the products' parting", "ΔH_kJ_per_mol": 344, "log10_of_the_prefactor_of_exp(−ΔH/RT)_per_s": 18.5}}}, "species": [{"species": "Mo(NtBu)2(NH2)2", "name": "diamidobis(tert-butylimido)molybdenum", "formula": "C8H22MoN4", "spin": "singlet", "starts_relaxed": {"by the learned potential": 48, "by DFT, until clearly higher": 2}, "in_PBE0-D3(BJ)": {"bonds_to_the_centre": [{"ligand": "NtBu", "count": 2, "distances_Å": {"Mo–N": 1.732}, "bond_order": 1.83, "relaxed_force_constant_N_per_m": 673, "ligand's_intrinsic_charge_e": -0.39}, {"ligand": "NH2", "count": 2, "distances_Å": {"Mo–N": 1.961}, "bond_order": 0.91, "relaxed_force_constant_N_per_m": 329, "ligand's_intrinsic_charge_e": -0.33}], "angles_degrees": {"N–Mo–N": [107, 114]}, "centre's_charge_e": {"intrinsic": 1.45, "Bader": 2.35}, "dipole_moment_D": 0.89, "highest_filled_level_eV": -6.22, "orbital_gap_eV": 5.74, "zero_point_energy_kJ_per_mol": 797.5, "entropy_at_298_K_J_per_mol_K": 575, "strongest_harmonic_infrared_bands_[cm⁻¹,km/mol]": [[326, 238], [684, 196], [1275, 441], [3049, 157], [3131, 142]], "atoms_Å": "Mo 0.000 0.000 0.000; C 0.746 -1.215 3.557; C 1.538 -0.219 2.713; C 3.012 -0.621 2.673; C 1.397 1.190 3.286; N 1.030 -0.241 1.372; H 0.830 -2.219 3.138; H -0.309 -0.942 3.577; H 1.123 -1.234 4.582; H 3.580 0.078 2.057; H 3.437 -0.622 3.679; H 3.121 -1.620 2.248; H 0.348 1.485 3.314; H 1.937 1.907 2.665; H 1.799 1.234 4.301; C -2.076 2.972 1.283; C -2.518 1.527 1.055; C -2.780 0.839 2.393; C -3.780 1.493 0.194; N -1.477 0.834 0.353; H -1.166 3.000 1.883; H -1.871 3.461 0.330; H -2.857 3.533 1.802; H -3.057 -0.205 2.234; H -1.885 0.864 3.015; H -3.590 1.338 2.929; H -3.594 1.968 -0.770; H -4.597 2.020 0.691; H -4.089 0.463 0.015; N -0.488 -1.772 -0.683; H -1.397 -1.997 -1.052; H 0.039 -2.608 -0.486; N 0.998 1.099 -1.281; H 2.000 1.201 -1.266; H 0.573 1.803 -1.862"}}, {"species": "Mo(NtBu)2(NH2)", "name": "amidobis(tert-butylimido)molybdenum", "formula": "C8H20MoN3", "spin": "doublet", "⟨S²⟩_in_ωB97M-V": 0.76, "starts_relaxed": {"by the learned potential": 40, "by DFT, until clearly higher": 2}, "in_PBE0-D3(BJ)": {"bonds_to_the_centre": [{"ligand": "NtBu", "count": 2, "distances_Å": {"Mo–N": 1.736}, "bond_order": 1.88, "relaxed_force_constant_N_per_m": 662, "ligand's_intrinsic_charge_e": -0.41}, {"ligand": "NH2", "count": 1, "distances_Å": {"Mo–N": 1.964}, "bond_order": 0.94, "relaxed_force_constant_N_per_m": 324, "ligand's_intrinsic_charge_e": -0.34}], "angles_degrees": {"N–Mo–N": [116, 117]}, "centre's_charge_e": {"intrinsic": 1.16, "Bader": 1.91}, "centre's_intrinsic_spin_population": 1.11, "dipole_moment_D": 0.93, "highest_filled_level_eV": -5.6, "orbital_gap_eV": 3.7, "zero_point_energy_kJ_per_mol": 730.4, "entropy_at_298_K_J_per_mol_K": 550, "strongest_harmonic_infrared_bands_[cm⁻¹,km/mol]": [[678, 114], [1266, 389], [3048, 158], [3131, 141], [3137, 129]], "atoms_Å": "Mo 0.000 0.000 0.000; C -3.832 0.447 -1.320; C -2.492 -0.008 -1.897; C -2.034 0.960 -2.985; C -2.618 -1.420 -2.466; N -1.519 -0.017 -0.842; H -4.150 -0.228 -0.524; H -3.744 1.451 -0.904; H -4.601 0.457 -2.095; H -1.912 1.964 -2.574; H -1.076 0.641 -3.397; H -2.767 1.001 -3.794; H -1.660 -1.753 -2.868; H -2.922 -2.118 -1.684; H -3.363 -1.446 -3.264; C 3.613 -0.952 -1.652; C 2.254 -0.442 -2.127; C 1.629 -1.440 -3.099; C 2.410 0.921 -2.799; N 1.405 -0.285 -0.980; H 4.060 -0.246 -0.950; H 3.502 -1.913 -1.147; H 4.291 -1.081 -2.498; H 0.660 -1.077 -3.442; H 1.479 -2.403 -2.609; H 2.274 -1.587 -3.968; H 3.062 0.843 -3.672; H 1.438 1.298 -3.122; H 2.842 1.641 -2.104; N 0.187 1.277 1.481; H -0.573 1.826 1.855; H 1.066 1.677 1.774"}}, {"species": "NH2", "name": "aminyl radical", "formula": "H2N", "smiles": "[NH2]", "spin": "doublet", "⟨S²⟩_in_ωB97M-V": 0.753}], "run_times": ["search over shapes, conformers and spins, with the learned potential OrbMol-v2, 3 runs (3 to 35 atoms): 13 to 337 s each on 4 vCPUs (AMD EPYC, Intel Xeon).", "PBE0-D3(BJ) relaxations and vibrations, in the DFT code, 2 runs (32 to 35 atoms): 602 to 704 s each on 16 vCPUs (AMD EPYC).", "single points in four functionals, with PBE0's charges and bond orders, in the DFT code, 2 runs (32 to 35 atoms): 200 to 210 s each on 16 vCPUs (AMD EPYC).", "PBE0-D3(BJ) relaxations and vibrations, in the DFT code (3 atoms): 11 s on 4 vCPUs (AMD EPYC).", "single points in four functionals, with PBE0's charges and bond orders, in the DFT code (3 atoms): 13 s on 4 vCPUs (AMD EPYC).", "PBE0 single points without and with spin–orbit coupling, in the DFT code, 2 runs (32 to 35 atoms): 33 to 186 s each on 16 vCPUs (AMD EPYC).", "CCSD(T) in a triple-zeta basis, and MP2 in a quadruple-zeta one, in the DFT code, 2 runs (32 to 35 atoms): 79 to 436 s each on one H200.", "PBE0 single points without and with spin–orbit coupling, in the DFT code (3 atoms): 6 s on 4 vCPUs (AMD EPYC).", "CCSD(T) in a triple-zeta basis, and MP2 in a quadruple-zeta one, in the DFT code (3 atoms): 6 s on 4 vCPUs (AMD EPYC).", "PBE0-D3(BJ) single points of the two unrelaxed fragments, in the DFT code (32 atoms): 49 s on 8 vCPUs (AMD EPYC)."]}